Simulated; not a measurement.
{"formula": "SrCa4Zn", "space_group": "P4/mmm", "property": "electric field gradients and quadrupole couplings", "method": {"name": "r²SCAN", "program": "dft", "known_error": "In our tests on 74 crystals, 83 quadrupole couplings of various elements lay typically 10% from the measured ones, and within 25% four times in five, though small ones can be far off."}, "notes": ["The gradients are for atoms at rest. Vzz is the tensor's principal value of largest size. A coupling is the size of eQVzz/h, for the isotope's tabulated quadrupole moment Q (Stone, IAEA, INDC(NDS)-0833, 2021). A site's number counts its element's sites in the structure's order."], "caution": "Some of these results are doubtful; see the notes after them.", "structure": {"cell": {"a": 3.841, "c": 15.622}, "sites": [["Sr", "1a", 0, 0, 0], ["Ca", "2g", 0, 0, 0.3894], ["Ca", "2h", 0.5, 0.5, 0.2021], ["Zn", "1d", 0.5, 0.5, 0.5]], "relaxed_in": "r²SCAN", "starting_structure": "a calculated one from the Alexandria database"}, "values": {"sites": {"Sr": {"Vzz_1e21_V_per_m2": -2.73, "asymmetry": 0.0, "isotope": "87Sr", "quadrupole_coupling_size_MHz": 20.1, "highest_NQR_line_MHz": 3.35}, "Ca1": {"Vzz_1e21_V_per_m2": 0.53, "asymmetry": 0.0, "isotope": "43Ca", "quadrupole_coupling_size_MHz": 0.521, "highest_NQR_line_MHz": 0.112}, "Ca2": {"Vzz_1e21_V_per_m2": -0.38, "asymmetry": 0.0, "isotope": "43Ca", "quadrupole_coupling_size_MHz": 0.377, "highest_NQR_line_MHz": 0.081}, "Zn": {"Vzz_1e21_V_per_m2": 0.2, "asymmetry": 0.0, "Vzz_axis": "along c", "isotope": "67Zn", "quadrupole_coupling_size_MHz": 0.585, "highest_NQR_line_MHz": 0.176}}}, "ground_state": {"method": "r²SCAN", "program": "dft", "energy_above_hull_meV_per_atom": 31, "magnetic_order": "none"}, "notes_on_the_results": {"notes": ["At Sr, Ca1 and Ca2, a coarser mesh of k-points may change the gradient by up to a quarter, or by 0.04 × 10²¹ V/m² where it is small."]}, "run_times": {"this_property": ["r²SCAN single point with electric field gradients (6 atoms, 1,734 k-points): 7 s on 16 vCPUs (AMD EPYC).", "r²SCAN single point with electric field gradients (6 atoms, 864 k-points): 16 s on 4 vCPUs (AMD EPYC).", "Together these used 2.9 vCPU-minutes."]}}